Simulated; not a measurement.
{"formula": "Mg4P6ON12", "space_group": "I-43m", "property": "electric field gradients and quadrupole couplings", "method": {"name": "r²SCAN", "program": "dft", "known_error": "In our tests on 74 crystals, 83 quadrupole couplings of various elements lay typically 10% from the measured ones, and within 25% four times in five, though small ones can be far off."}, "notes": ["The gradients are for atoms at rest. Vzz is the tensor's principal value of largest size. A coupling is the size of eQVzz/h, for the isotope's tabulated quadrupole moment Q (Stone, IAEA, INDC(NDS)-0833, 2021).", "The remaining notes are on the crystal's structure and ground state.", "The gap in r²SCAN is typically 20 to 30% too narrow, by our tests."], "structure": {"cell": {"a": 8.091}, "sites": [["Mg", "8c", 0.1487, 0.1487, 0.1487], ["P", "12d", 0.25, 0.5, 0], ["O", "2a", 0, 0, 0], ["N", "24g", 0.139, 0.139, 0.4056]], "relaxed_in": "r²SCAN", "starting_structure": "a guess, made by putting other elements into another crystal's structure, and relaxing or resizing it with learned potentials"}, "values": {"sites": {"Mg": {"Vzz_1e21_V_per_m2": -1.62, "asymmetry": 0.0, "isotope": "25Mg", "quadrupole_coupling_size_MHz": 7.77, "highest_NQR_line_MHz": 2.33}, "P": {"Vzz_1e21_V_per_m2": -0.99, "asymmetry": 0.0}, "O": {"Vzz_1e21_V_per_m2": 0.0}, "N": {"Vzz_1e21_V_per_m2": 5.37, "asymmetry": 0.75, "Vzz_axis": "along ⟨110⟩", "isotope": "14N", "quadrupole_coupling_size_MHz": 2.66, "highest_NQR_line_MHz": 2.49}}}, "ground_state": {"method": "r²SCAN", "program": "dft", "energy_above_hull_meV_per_atom": 0, "magnetic_order": "none"}, "notes_on_the_results": {"notes": ["By Löwdin's projections, N's p orbital along the axis of Vzz holds 1.32 electrons, and the two across it 1.67 each on average. These counts move charge from anions to cations, so they compare only between sites with like neighbours, and to about 0.03 electron. In our tests such counts followed large changes of a gradient, but not always those of about 10%."]}, "run_times": {"this_property": ["r²SCAN single point with electric field gradients (23 atoms, 6×6×6 k-mesh): 22 s on 4 vCPUs (AMD EPYC).", "r²SCAN single point (23 atoms, 6×6×6 k-mesh): 27 s on 4 vCPUs (AMD EPYC).", "Together these used 3.3 vCPU-minutes."]}}